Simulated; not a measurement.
{"formula": "Ti11Rh4Pd9", "space_group": "Cmmm", "property": "Bader charges", "method": {"name": "r²SCAN, with Bader's analysis of the density", "program": "our DFT code", "known_error": "In our tests on over 100 crystals, our DFT code's and VASP's mean charges of an element differed by 0.01 e in the median, and by about 0.3 e at most, in perchlorates, where our DFT code's match a calculation with all the electrons."}, "notes": ["Sites are numbered by element in the order of the structure's list, and are given only where an element's atoms differ by 0.05 e or more.", "A Bader charge is not an oxidation state: in a salt it's usually smaller, and in an alloy it also counts how the atoms share the space.", "Our own script averages the atoms' charges, and gives any maximum of the density on a bond between two like atoms of a non-metal or metalloid to those atoms.", "Electrons between the atoms, as in an electride, count as an atom's unless the density has a maximum there.", "The remaining notes are on the crystal's structure and ground state.", "r²SCAN can give a metal moments that are too large, or that the real one lacks, and can choose the wrong order."], "values": {"mean_charges_e": {"Ti": 1.41, "Rh": -1.31, "Pd": -1.13}, "charges_of_unlike_sites_e": {"Ti1": 1.49, "Ti2": 1.47, "Ti3": 1.24, "Ti4": 1.48, "Ti5": 1.4, "Pd1": -0.59, "Pd2": -1.21, "Pd3": -1.19}, "mean_basin_volumes_Å3": {"Ti": 10.2, "Rh": 18.9, "Pd": 20.2}}, "structure": {"cell": {"a": 12.418, "b": 20.277, "c": 2.935}, "sites": [["Ti", "2a", 0, 0, 0], ["Ti", "4g", 0.2827, 0, 0], ["Ti", "4i", 0, 0.1718, 0], ["Ti", "4i", 0, 0.3709, 0], ["Ti", "8p", 0.2257, 0.1742, 0], ["Rh", "8q", 0.1611, 0.4026, 0.5], ["Pd", "2c", 0.5, 0, 0.5], ["Pd", "8q", 0.1129, 0.2672, 0.5], ["Pd", "8q", 0.119, 0.0754, 0.5]], "relaxed_in": "r²SCAN", "starting_structure": "a calculated one from the Alexandria database"}, "ground_state": {"method": "r²SCAN", "program": "our DFT code", "energy_above_hull_meV_per_atom": 42, "magnetic_order": "antiferromagnetic"}, "run_times": {"this_property": ["Our DFT code, r²SCAN single point with Bader charges (24 atoms, 264 k-points, spin-polarised): 5.3 min on 16 vCPUs (Intel Xeon)."]}}